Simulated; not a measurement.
{"formula": "NiCrO4", "space_group": "C2/m", "property": "orbital make-up of the electronic states", "method": {"name": "r²SCAN+U (U = 2.4 eV on Ni and 1 eV on Cr), with Löwdin's projections of the states", "program": "our DFT code", "known_error": "In our tests on eleven compounds of Cr to Ni, VASP's U, which acts on other orbitals than our DFT code's, gave the d states 1 to 9 points more of the valence edge, in one made the lowest empty state another band's, and moved the d states' centre up by up to 0.4 eV and the anion's p down by up to 0.6 in the five where those were compared, while another choice of orbitals often changes a share by 10 to 60% of itself."}, "notes": ["Our DFT code projects the states on free atoms' orbitals, made orthogonal by Löwdin's method, and our own script averages over energy, so counts and shares are approximate.", "A shell's centre is the mean energy of the middle 80% of its filled states, over all its element's atoms, and its marks are the means around their 10% and 90% points. Its count includes its share of the bonds, so a formally empty shell has one too.", "What a shell has below the lowest energy that is counted, as in the 2s bands of N, O and F, is left out, so its count can be short.", "Energies are from the valence-band top, and states are counted down to −12 eV. A shell may have gaps between its marks, so its centre is a mean and needn't be a level. Weight in a distant band can pull a mark far out, and the centre too.", "The U lowers the filled states of the shell that it acts on and raises the empty ones, so these figures depend on its size.", "The shares of the highest filled and the lowest empty state are means over any states that are degenerate with them. Those within 0.3 eV can differ, since a flatter band nearby can outweigh that state.", "The rest of the states lies in shells that aren't named, such as most elements' outer s, or in no orbital, as between the atoms. Most metals' empty p shells aren't projected on, so their neighbours' counts and shares take in part of that weight.", "The remaining notes are on the crystal's structure and ground state.", "In our tests on oxides of divalent Mn or Ni, the gap in r²SCAN with a U was mostly too narrow, by up to 1.8 eV.", "r²SCAN+U can choose the wrong magnetic order, or give one to a crystal that really has none."], "values": {"filled_shells": {"Ni 3d": {"electrons_per_atom": 8.1, "centre_eV": -2.64, "lower_mark_eV": -5.4, "upper_mark_eV": -0.8}, "Cr 3d": {"electrons_per_atom": 3.9, "centre_eV": -4.11, "lower_mark_eV": -5.6, "upper_mark_eV": -2.1}, "O 2p": {"electrons_per_atom": 4.8, "centre_eV": -2.87, "lower_mark_eV": -5.3, "upper_mark_eV": -0.6}}, "shares_within_0.3_eV_of_the_valence_band_top_percent": {"O 2p": 78, "Ni 3d": 19, "Cr 3d": 2, "the rest": 2}, "shares_within_0.3_eV_of_the_conduction_band_bottom_percent": {"Cr 3d": 53, "O 2p": 34, "Ni 3d": 7, "the rest": 6}, "shares_of_the_highest_filled_state_percent": {"O 2p": 79, "Ni 3d": 19, "Cr 3d": 1, "the rest": 1}, "shares_of_the_lowest_empty_state_percent": {"Cr 3d": 54, "O 2p": 30, "Ni 3d": 11, "the rest": 6}, "other_spins_edge_below_the_valence_band_top_eV": 0.23, "other_spins_edge_above_the_conduction_band_bottom_eV": 0.02, "top_and_bottom_have_opposite_spins": true}, "structure": {"cell": {"a": 9.794, "b": 8.976, "c": 6.688, "beta": 104.53}, "sites": [["Ni", "4g", 0, 0.1782, 0], ["Ni", "4i", 0.2031, 0, 0.361], ["Cr", "4h", 0, 0.2553, 0.5], ["Cr", "4i", 0.2767, 0, 0.9094], ["O", "4i", 0.1418, 0, 0.037], ["O", "4i", 0.2151, 0, 0.6617], ["O", "8j", 0.0441, 0.1542, 0.3137], ["O", "8j", 0.1348, 0.349, 0.0212], ["O", "8j", 0.1363, 0.3536, 0.6071]], "relaxed_in": "r²SCAN+U (U = 2.4 eV on Ni and 1 eV on Cr)", "starting_structure": "a guess, made by putting other elements into another crystal's structure, and relaxing or resizing it with learned potentials"}, "ground_state": {"method": "r²SCAN+U", "program": "our DFT code", "energy_above_hull_meV_per_atom": 20, "magnetic_order": "ferromagnetic"}, "notes_on_the_results": {"notes": ["The remaining notes are on the crystal's structure and ground state.", "The crystal lies 20 meV per atom above another structure of this formula, a measured one (COD 1008082) in space group Cmcm."]}, "run_times": {"this_property": ["Our DFT code, r²SCAN+U single point with density of states (24 atoms, 4×4×4 k-mesh, 9×9×9 k-mesh for the density of states, spin-polarised): 3.0 min on 16 vCPUs (Intel Xeon)."]}}